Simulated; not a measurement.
{"material": "amorphous Fe₅₈B₂₁Co₁₆Zr₅", "nominal_atomic_percent": {"B": 21.0, "Co": 16.0, "Fe": 58.0, "Zr": 5.0}, "how_its_cells_were_made": "The learned potential PET-OMat-S 1.0 cooled 4 melts of about 100 atoms (starting temperature 2700 to 2900 K) at 73 to 81 K/ps, with its pressure corrected to DFT's, to 45% of their starting temperature, and then to 300 K in a few ps. VASP, in r²SCAN at one k-point, with collinear spin from a ferromagnetic start, then relaxed each glass's atoms and volume at 0 K. So fast a quench leaves more disorder than a real glass has, and the composition may really crystallise or unmix.", "cell": "Number 4 of 4. One cell's values scatter about the glass's.", "atoms_in_the_cell": {"B": 22, "Co": 16, "Fe": 59, "Zr": 5}, "structure": {"method": "A learned potential's quench, relaxed in r²SCAN by VASP.", "cubic_cell_side_angstrom": 10.323, "positions_angstrom": {"B": [[2.48, 7.18, 3.46], [1.23, 8.52, 0.06], [3.57, 10.12, 9.5], [8.78, 1.37, 6.09], [3.15, 10.19, 2.07], [5.36, 2.75, 3.07], [9.36, 1.27, 3.04], [2.01, 7.76, 7.22], [7.33, 9.97, 8.58], [5.65, 5.12, 0.0], [1.9, 3.02, 2.56], [5.77, 3.88, 6.5], [6.79, 0.09, 10.28], [6.79, 4.84, 1.21], [8.38, 2.82, 0.9], [1.64, 0.65, 4.85], [6.75, 3.01, 7.91], [10.22, 5.57, 2.51], [4.43, 0.31, 6.55], [9.59, 8.58, 4.41], [9.34, 4.61, 6.2], [2.95, 4.14, 1.83]], "Co": [[1.41, 2.52, 4.33], [8.05, 9.53, 5.78], [3.58, 3.45, 3.84], [1.07, 4.32, 5.73], [4.44, 6.65, 9.68], [9.06, 4.91, 3.99], [9.2, 0.11, 7.64], [4.25, 6.11, 3.83], [5.33, 6.86, 1.55], [7.74, 0.88, 1.66], [5.82, 4.32, 4.46], [4.97, 4.43, 2.05], [5.76, 9.98, 4.93], [6.15, 7.81, 4.04], [7.47, 6.73, 0.34], [9.86, 3.36, 9.95]], "Fe": [[8.09, 1.56, 9.37], [3.57, 1.99, 9.73], [0.16, 7.05, 1.0], [3.74, 4.31, 6.02], [7.59, 1.28, 4.35], [0.07, 8.52, 6.38], [2.97, 6.28, 1.62], [7.47, 4.9, 7.21], [7.52, 4.22, 9.56], [3.55, 0.39, 4.14], [10.0, 0.26, 4.74], [6.88, 1.07, 6.96], [4.78, 0.07, 0.77], [5.35, 6.21, 6.08], [0.64, 1.47, 6.62], [1.07, 4.91, 0.73], [9.1, 2.95, 7.6], [9.99, 9.46, 2.46], [7.86, 9.47, 3.49], [1.16, 9.25, 8.5], [3.56, 4.5, 10.25], [5.69, 0.73, 2.83], [4.67, 2.35, 7.52], [3.62, 1.95, 1.91], [7.43, 3.23, 2.84], [1.58, 8.93, 4.26], [8.29, 8.11, 7.97], [3.44, 6.21, 7.63], [5.35, 0.39, 8.66], [1.73, 5.01, 3.41], [5.14, 4.47, 8.38], [2.75, 0.81, 8.01], [2.42, 6.5, 5.45], [2.94, 2.0, 5.94], [1.85, 6.75, 9.39], [9.56, 2.77, 4.71], [0.36, 6.87, 4.09], [1.65, 2.62, 0.56], [2.3, 9.76, 6.3], [6.62, 8.84, 1.63], [1.78, 8.55, 2.01], [6.11, 8.82, 7.03], [5.29, 2.07, 5.16], [8.81, 4.95, 1.26], [0.39, 1.28, 9.04], [1.36, 0.88, 2.67], [9.91, 1.28, 0.98], [6.48, 6.6, 8.36], [4.15, 8.53, 2.89], [3.44, 8.44, 0.28], [3.83, 8.62, 8.01], [8.72, 7.31, 2.64], [4.04, 8.38, 5.44], [10.17, 3.28, 2.34], [0.58, 6.26, 6.9], [7.56, 3.23, 5.66], [1.89, 0.16, 0.35], [6.93, 5.81, 3.05], [5.99, 8.55, 9.67]], "Zr": [[9.03, 9.17, 10.26], [9.48, 5.83, 8.94], [1.85, 3.7, 8.2], [8.17, 6.81, 5.58], [5.92, 2.56, 0.35]]}}, "density": {"method": "The volume that VASP's r²SCAN gave after the learned potential's quench.", "known_error": "Against 31 measured amorphous metals it was 3% high on average, and its root-mean-square error in a change was 9%.", "g_per_cm3": 7.45}}